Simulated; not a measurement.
{"formula": "LaNi3Cu", "space_group": "Imma", "property": "relaxed structure and formation energy", "method": {"name": "r²SCAN", "program": "dft", "known_error": "On magnetic metals in our tests, it missed measured formation enthalpies by 0.08 eV per atom and volumes by 2% on average. Its competing phases and elements may have used any of our builds. Put on one zero, their energies agreed within 0.13 meV per atom in nine of ten, but about one magnetic run in fifty ended in another state."}, "notes": ["A learned potential took the relaxation's first steps, and DFT finished it. No distortion of lower symmetry was looked for, except any that an order of spins or orbitals brings, so the crystal may be unstable against one.", "The hull is built from a list of measured and predicted phases of these elements, in the same method. Most of those were relaxed by a learned potential and then loosely by DFT, which in a few left the potential's cell as it was.", "In our tests the cohesive energies of 22 transition metals missed by 0.4 eV per atom on average, and a compound carries its elements' errors in proportion.", "The states at the Fermi level are averaged over about 0.1 eV.", "A label such as Ni1 counts that element's sites, in the structure's order.", "The formation energy is relative to double hcp La, ferromagnetic fcc Ni and fcc Cu.", "Our list of phases has no other structure of this formula, so none was compared."], "caution": "Some of these results are doubtful; see the notes after them.", "structure": {"cell": {"a": 4.747, "b": 8.208, "c": 8.25}, "sites": [["La", "4e", 0, 0.25, 0.452], ["Ni", "4e", 0, 0.25, 0.8211], ["Ni", "8g", 0.25, 0.5128, 0.25], ["Cu", "4a", 0, 0, 0]], "relaxed_in": "r²SCAN", "before_relaxation": {"source": "a calculated one from the Alexandria database", "space_group": "Imma", "cell": {"a": 4.813, "b": 8.202, "c": 8.334}, "sites": [["La", "4e", 0, 0.25, 0.4557], ["Ni", "4e", 0, 0.25, 0.8185], ["Ni", "8g", 0.25, 0.5085, 0.25], ["Cu", "4a", 0, 0, 0]]}}, "values": {"formation_energy_eV_per_atom": -0.171, "energy_above_hull_meV_per_atom": 65, "cohesive_energy_eV_per_atom": 4.53, "band_gap_eV": 0.0, "states_at_fermi_level_per_eV_per_atom": 0.58, "unenhanced_sommerfeld_coefficient_mJ_per_K2_per_mol_of_atoms": 1.37, "density_g_per_cm3": 7.82, "volume_Å3_per_atom": 16.07, "magnetic_order": "ferromagnetic", "kind_of_order_is_decided_in_this_method": false, "net_moment_μB_per_formula_unit": 0.25, "dimensions_of_bonding": 3, "is_polar": false, "nearest_neighbours_Å": {"Ni–Ni": 2.35, "Ni–Cu": 2.38, "La–Ni": 2.97}, "neighbours": {"La": "11 Ni at 2.97 to 3.35 Å and 4 Cu at 3.16 Å", "Ni1": "6 Ni (4 at 2.35 and 2 at 2.65 Å), 2 Cu at 2.53 Å and 3 La (2 at 3.02 and 1 at 3.04 Å)", "Ni2": "4 Ni (2 at 2.35 and 2 at 2.37 Å), 2 Cu at 2.38 Å and 4 La (2 at 2.97 and 2 at 3.35 Å)", "Cu": "6 Ni (4 at 2.38 and 2 at 2.53 Å) and 4 La at 3.16 Å"}, "lowest_mixture_of_other_formulas": [{"formula": "La2Ni5Cu5", "space_group": "Pmmm", "share_of_atoms": 0.48, "formation_energy_eV_per_atom": -0.212, "structure_is_from": "the Materials Project"}, {"formula": "La2Ni7", "space_group": "P6_3/mmc", "share_of_atoms": 0.466, "formation_energy_eV_per_atom": -0.257, "structure_is_from": "the Materials Project"}, {"formula": "La7Ni16", "space_group": "I-42m", "share_of_atoms": 0.054, "formation_energy_eV_per_atom": -0.278, "structure_is_from": "the Materials Project"}], "energy_above_that_mixture_meV_per_atom": 65}, "notes_on_the_results": {"notes": ["Another state ties with parallel spins, which are shown by convention.", "The magnetic order is undecided, since the lowest states are too close to rank with confidence. DFT often gives a metal weak moments that the real one lacks, so this one's may not be real."]}, "run_times": {"relaxation_and_ground_state": ["The learned potential PET-OMat, first guess at the structure, which DFT may not use (10 atoms): 12 s on 4 vCPUs (AMD EPYC).", "r²SCAN single point, 9 runs (10 atoms): from 11 s (180 k-points, light settings) to 71 s (180 k-points, spin-polarised, light settings) on 4 vCPUs (Intel Xeon), summing to 4.7 min.", "r²SCAN single point, 6 runs (spin-polarised): from 11 s (20 atoms, 90 k-points, light settings) to 89 s (20 atoms, 270 k-points) on 16 vCPUs, summing to 3.5 min.", "r²SCAN relaxation (10 atoms, 256 k-points, spin-polarised, 5 steps): 33 s on 16 vCPUs (Intel Xeon).", "r²SCAN single point with band energies (10 atoms, 540 k-points, bands at 224 k-points, spin-polarised): 40 s on 16 vCPUs (AMD EPYC).", "Together these used 95 vCPU-minutes."]}}